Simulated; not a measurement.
{"formula": "Ti5CN4", "space_group": "Immm", "property": "surface energy and work function", "of": {"face": "(0 1 1)", "terminations": ["Ti, with C at 0.41 Å beneath it as cut", "N, with Ti at 0.40 Å, N at 0.81 Å, Ti at 1.22 Å, N at 1.63 Å, Ti at 2.04 Å and N at 2.44 Å beneath it as cut"]}, "method": {"name": "r²SCAN on a slab", "program": "dft", "known_error": "In our r²SCAN tests, work functions were 0.2 eV too low on average and up to 0.7 (37 faces of 16 crystals), and five elements' mean surface energies within 21% of measurement; compounds' are untested."}, "notes": ["The surface stress is rough: in our test on one face of a metal, it went from 0.8 to 1.9 N/m with the mesh and the thickness.", "The cut breaks 46.9 Ti–Ti (3.00 to 3.02 Å), 25.6 Ti–N (2.13 to 2.15 Å) and 4.3 Ti–C (2.13 Å) bonds per nm², for the two new faces together.", "The slab's two sides differ, so its energy and stress are their means, and any pair of numbers is in the order of the terminations.", "The slab is bare and stoichiometric. A learned potential (PET-OMat) chose its cut and starting positions, from which r²SCAN relaxed it, with its middle held. A reconstruction may have been missed, and no other thickness was tried."], "values": {"mean_surface_energy_J_per_m2": 2.24, "work_function_eV": [3.25, 3.84], "mean_tensile_surface_stress_averaged_over_directions_N_per_m": 1.8, "outer_atoms_move_out_from_slab_middle_A": [{"Ti": -0.16}, {"N": -0.17}]}, "structure": {"cell": {"a": 3.005, "b": 4.25, "c": 15.032}, "sites": [["Ti", "2a", 0, 0, 0], ["Ti", "4i", 0, 0, 0.1999], ["Ti", "4i", 0, 0, 0.4009], ["C", "2d", 0.5, 0, 0.5], ["N", "4j", 0.5, 0, 0.1008], ["N", "4j", 0.5, 0, 0.2987]], "relaxed_in": "r²SCAN", "starting_structure": "a calculated one from the Alexandria database", "slab": {"atoms": 30, "thickness_A": 12.3, "surface_cell": {"a": 3.01, "b": 7.95, "gamma": 79.1}}}, "ground_state": {"method": "r²SCAN", "program": "dft", "energy_above_hull_meV_per_atom": 7, "magnetic_order": "none"}, "notes_on_the_results": {"notes": ["Another cut of this face gives 2.25 J/m²."]}, "run_times": {"this_property": ["The learned potential PET-OMat, first guess at the structure, which DFT may not use (10 atoms): 9 s on 4 vCPUs (Intel Xeon).", "The learned potential PET-OMat, screening and relaxations of candidate slabs, 3 runs (at most 112 atoms): from 35 s (1 face) to 2.5 min (14 faces) on 16 vCPUs (AMD EPYC), summing to 3.8 min.", "r²SCAN relaxation in a fixed cell, 4 runs (cell with vacuum): from 28 s (50 atoms, 36 k-points, 6 steps) to 71 s (60 atoms, 30 k-points, 5 steps) on 16 vCPUs (AMD EPYC), summing to 3.0 min.", "r²SCAN single point, 8 runs: from 27 s (10 atoms, 2,016 k-points) to 67 s (60 atoms, 63 k-points, cell with vacuum) on 16 vCPUs (AMD EPYC), summing to 5.8 min.", "Together these used 3.4 vCPU-hours.", "These runs were for 4 cuts of its faces together."]}}